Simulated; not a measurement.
{"formula": "BaPd(PO4)2", "space_group": "R-3", "property": "refractive index and optical absorption", "method": {"name": "r²SCAN by independent particles, moved to HSE06's gap, without excitons, local fields, phonons or spin–orbit coupling", "program": "dft", "known_error": "In our tests on 54 crystals with direct gaps over 1.2 eV, it missed the refractive index measured below the gap by 3% on average, while Abbe numbers were about a quarter too high, and absorption near the edge was often only half the measured."}, "notes": ["If this gap lies between the filled and the empty d levels of Pd, excitations within that shell can absorb light far below it.", "The onsets share the error of HSE06's gap. We have no test on such crystals, and in our tests on nine compounds of Pd, Pt or Ir without moments, none an oxide, fluoride or chloride, HSE06 missed the measured gap by 0.3 eV on average, either way.", "Coordinates of k are in the reciprocal axes of the conventional cell.", "The remaining notes are on the crystal's structure and ground state.", "In our tests on compounds of Rh, Ir, Pd, Pt or Au with oxygen or a halogen, the gap in r²SCAN was typically 30 to 50% narrower than HSE06's, which may itself be too wide."], "values": {"refractive_index_at_long_wavelengths": 2.07, "electronic_permittivity": 4.28, "refractive_index_at_589_nm": 2.19, "refractive_index_at_589_nm_by_polarisation": {"across c": 2.18, "along c": 2.21}, "birefringence_at_long_wavelengths": 0.026, "birefringence_at_589_nm": 0.034, "abbe_number": 10, "onset_of_direct_absorption_at_1_per_μm_eV": 3.33, "onset_above_band_gap_eV": 0.05, "onset_of_direct_absorption_at_10_per_μm_eV": 3.37, "direct_absorption_at_589_nm_per_μm": 0, "efficiency_of_an_ideal_solar_cell_0.5_μm_thick_by_direct_absorption_percent": 2.1}, "structure": {"cell": {"a": 4.775, "c": 23.017}, "sites": [["Ba", "3a", 0, 0, 0], ["Pd", "3b", 0, 0, 0.5], ["P", "6c", 0, 0, 0.2383], ["O", "6c", 0, 0, 0.3044], ["O", "18f", 0.0143, 0.3653, 0.8853]], "relaxed_in": "r²SCAN", "starting_structure": "a calculated one from the Alexandria database"}, "ground_state": {"method": "r²SCAN", "program": "dft", "energy_above_hull_meV_per_atom": 2, "magnetic_order": "none"}, "notes_on_the_results": {"notes": ["Every transition is moved up by 1.29 eV, which makes the least direct gap 3.33 eV, as in HSE06. The band gap in HSE06 is 3.27 eV, and without phonons nothing is absorbed between the two.", "The transition across r²SCAN's least direct gap, at a point near k = (0.43, 0.07, 1), is weak: its Kane energy 2|p|²/m is 0.02 eV, as a mean over polarisations (0.01 across c and 0.04 along c). No transition at that point up to 3.0 eV higher has a mean Kane energy of 1 eV. But absorption is strong just above that gap, so the transition across the least direct gap doesn't describe the edge.", "Up to 10 eV, the mean ε₂, smoothed by 0.1 eV, has 5 peaks, of which the lowest in energy and the most prominent are 5.3 at 3.7 eV, 5.0 at 4.2 eV, 6.3 at 5.5 eV and 1.8 at 9.1 eV."]}, "run_times": {"this_property": ["HSE06 single point with band energies (12 atoms, 64 k-points, bands at 5 k-points): 18 s on 16 vCPUs (AMD EPYC).", "r²SCAN single point with independent-particle optics (12 atoms, 108 k-points, 88 bands, k·p interpolation between the k-points): 28 s on 4 vCPUs (AMD EPYC).", "r²SCAN single point with independent-particle optics (12 atoms, 108 k-points, 1 k-point for the optics, 28 empty bands): 10 s on 4 vCPUs (AMD EPYC).", "Together these used 7.3 vCPU-minutes."]}}